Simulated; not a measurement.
{"step": "H in the O vacancy + H on a nearby anion → the vacancy + H₂, in a cell of charge +2", "site": "a vacancy of O", "place": "0.7 Å into the amorphous SiO₂ from interface 1, the Ga face, (0001), of GaN under SiO₂", "stack": "SiO₂ on the polar faces of GaN", "series": ["the reactions of one O vacancy (at O153, a vacancy of O) in a stack of SiO₂ on the polar faces of GaN, by the reagent", "the step H in the O vacancy + H on a nearby anion → the vacancy + H₂, in a cell of charge +2, at the O vacancy of amorphous SiO₂ in a stack of SiO₂ on the polar faces of GaN, by its depth at interface 1, the Ga face, (0001), of GaN under SiO₂"], "model": "The clean cell has 266 atoms and is 11.5 × 11.5 Å in the plane. It repeats 12 Å of GaN and 13 Å of amorphous SiO₂, with no vacuum. In the plane the GaN has r²SCAN's lattice constant (a = 3.184 Å). The film is one small, fully bonded network of about 2.3 g/cm³, which stands in for the glass. Interface 1 has 12 Ga–O bonds to the film. Interface 2 has seven N–Si and four N–Ga bonds to the film, with four Ga atoms in the film beside it. Both faces' bonding was chosen by counting electrons, to fill every bond and to offset the crystal's polarisation. The cell has one threefold Ga atom and three threefold O atoms. The cell is one of 48 networks that were annealed by switching bonds under a model of springs, with six H atoms on chosen sorts of site. The learned potential PET-MAD relaxed the lowest, and r²SCAN chose among eight for a low energy, a clean gap, a small field in the channel and a usual density. The cell was aged until 47 anneals and pushes with PET-MAD proposed nothing that r²SCAN put 0.01 eV lower. r²SCAN then relaxed its atoms and its period. A real interface has many local structures, and this is only one.", "method": "Plane-wave PAW DFT in our DFT code, with waves that fade out about a cutoff of 510 eV and end at 561, the one k-point (¼, ¼, ¼) and 0.01 eV of Gaussian smearing. A model of springs sketched routes for this step, with its possible partners and the sides from which they meet. A learned potential followed those, and proposed 4 routes. The meta-GGA r²SCAN took a single point at each one's top, and relaxed the ends of each, with all atoms free in a fixed lattice. It ran a climbing-image nudged elastic band of five inner images on 3 of them, and the one with about the lowest top is given, with a preference for the named bonds and for low ends. The screened hybrid HSE06 then relaxed that route's ends and band again. The values in the double range-separated hybrid HISS are single points on HSE06's structures. A charge's periodic images are removed by this study's own solution of Komsa and Pasquarello's model for layered dielectrics. A band edge is the bulk's in the same functional, lined up by the potential in its layer. Every functional's start, top and end were solved with a search for lower electronic states. This is one step at one site of one model, and another mechanism can be lower. The energies have no vibrations, tunnelling or temperature.", "known_errors": "Against 10 measured activation energies of H₂'s reaction with dangling bonds and of the H's loss, with zero-point terms, HSE06 was 0.35 eV off on average (16% of their size). That missed our marks, but beat predicting no change between like cases. The others' mean misses were: HISS 0.36 eV (17%), r²SCAN 0.39 eV (18%). At the Si and Ge of a channel, its barriers counted from H₂ in the gas were on average 0.33 eV too low (21%), and its energies to free an H atom 0.48 eV too high (18%). Some of the measured barriers count from H₂ dissolved in the oxide, which could move that first error by 0.1 eV (6%) either way. Those are all in Si, SiGe, SiC or SiO₂, and no other material's, passivant's or step's energy was checked. In 162 cases drawn at random, a wider search from another seed found a top over 0.1 eV lower in r²SCAN for 11, by up to 1.05 eV (65% of its barrier). In 124 cases, VASP's r²SCAN barrier on the same structures differed by 0.01 eV on average (0.9%).", "notes": ["In r²SCAN another route's start, with the reactants placed otherwise, lies 0.52 eV under this one's, so the barrier from there is that much higher."], "conventions": "The reaction energy is the end's less the start's. Each is this route's own local minimum, with the reactants or the products side by side, and their lowest form can lie well under it. Atoms keep their numbers in the clean stack, but for added ones and the site's own H, which follow those, and z runs across the layers. Each near atom is given in one periodic image, so a bond may cross the cell's edge. An IAO charge is an atom's charge in our DFT code's intrinsic atomic orbitals. This thin cell's gap is wider than the bulk's, so it can hold a carrier on atoms that it would leave in a thick layer.", "bonds_in_HSE06": {"broken": ["Si185–H267", "O243–H268"], "formed": ["H267–H268"]}, "barrier_eV": {"HSE06": 1.68, "HISS": 1.79, "r²SCAN": 1.59}, "reverse_barrier_eV": {"HSE06": 0.96, "HISS": 1.08, "r²SCAN": 0.99}, "reaction_energy_eV": {"HSE06": 0.72, "HISS": 0.71, "r²SCAN": 0.6}, "agreement_of_the_functionals": {"spread_of_the_barrier": "0.20 eV, or 12% of HSE06's barrier", "all_give_the_reaction_energy_one_sign": true}, "paths": {"HSE06": {"distance_along_it_angstrom": [0.0, 0.82, 1.6, 2.33, 2.96, 3.21, 3.69], "uncorrected_energy_eV": [0.0, 0.27, 1.68, 0.85, 0.74, 0.73, 0.72], "lengths_angstrom": {"Ga136–H267": [2.86, 3.17, 3.49, 3.36, 3.1, 3.01, 2.8], "Ga150–H267": [2.73, 2.86, 2.93, 2.96, 3.03, 3.06, 2.95], "Si185–H267": [1.49, 1.49, 1.68, 2.15, 2.33, 2.31, 2.33], "O243–H268": [0.99, 0.97, 1.3, 2.05, 2.39, 2.51, 2.85], "H267–H268": [2.56, 1.97, 1.03, 0.76, 0.75, 0.75, 0.76]}}, "r²SCAN": {"distance_along_it_angstrom": [0.0, 0.78, 1.61, 2.19, 2.74, 3.25, 3.86], "uncorrected_energy_eV": [0.0, 0.22, 1.59, 0.86, 0.66, 0.62, 0.6], "lengths_angstrom": {"Ga136–H267": [2.84, 3.11, 3.44, 3.4, 3.19, 2.96, 2.75], "Ga150–H267": [2.73, 2.82, 2.87, 2.9, 2.87, 2.91, 2.97], "Si185–H267": [1.49, 1.49, 1.68, 2.07, 2.35, 2.37, 2.4], "O243–H268": [0.99, 0.98, 1.3, 1.91, 2.31, 2.54, 2.97], "H267–H268": [2.55, 2.05, 1.04, 0.76, 0.75, 0.75, 0.75]}}}, "hydrogen's_vibrations_in_r²SCAN": {"moving_atoms_with_all_others_held": ["H267", "H268"], "harmonic_modes_per_cm": {"start": [680, 830, 872, 1241, 2101, 3180], "top": ["1305i", 529, 1035, 1152, 1807, 1913], "end": [132, 281, 356, 440, 599, 4181]}, "zero_point_energy_to_add_eV": {"barrier": {"H": -0.153, "D": -0.108}, "reverse_barrier": {"H": 0.028, "D": 0.02}, "reaction_energy": {"H": -0.181, "D": -0.128}}}, "rates": {"about": "Estimates as (kT/h) exp(−barrier/kT), with any zero-point term above, and with no entropy or tunnelling. They are for atoms that already lie as at that end, so the supply of a reactant isn't in them. A barrier under 0.15 eV has none, nor has a path with no top between its ends, or an end that is held or that lies over a dip. The isotope ratio is from the harmonic partition functions of the modes above. An error of 0.1 eV is a factor of 18 at 125 °C, and of 6 at 400 °C.", "forward at 125 °C": {"log10_per_second": {"HSE06": -6.4, "HISS": -7.8, "r²SCAN": -5.3}, "spread_in_decades": 2.5, "rate_over_that_with_D_for_every_moving_H": 3.9}, "forward at 400 °C": {"log10_per_second": {"HSE06": 1.7, "HISS": 0.9, "r²SCAN": 2.4}, "spread_in_decades": 1.5, "rate_over_that_with_D_for_every_moving_H": 2.4}, "reverse at 125 °C": {"log10_per_second": {"HSE06": 0.4, "HISS": -1.1, "r²SCAN": 0.0}, "spread_in_decades": 1.5, "rate_over_that_with_D_for_every_moving_H": 1.6}, "reverse at 400 °C": {"log10_per_second": {"HSE06": 5.7, "HISS": 4.9, "r²SCAN": 5.5}, "spread_in_decades": 0.8, "rate_over_that_with_D_for_every_moving_H": 1.8}}, "electrons_in_HSE06": {"gap of GaN, eV": 3.21, "start": {"iao_charges": {"H267": -0.21, "H268": 0.42, "Si185": 1.59, "Ga150": 0.93, "Ga136": 0.95, "O243": -0.74}, "localised orbitals over the valence edge of GaN": [{"eV": 3.49, "spin": "both", "filling": 0.0, "largest_shares": {"Ga136": 0.2, "Ga150": 0.16, "H267": 0.11, "N129": 0.05}}]}, "top": {"iao_charges": {"H267": -0.16, "H268": 0.31, "Si185": 1.73, "Ga150": 0.92, "Ga136": 0.95, "O243": -0.83}, "localised orbitals over the valence edge of GaN": [{"eV": 3.51, "spin": "both", "filling": 0.0, "largest_shares": {"Ga136": 0.23, "Ga150": 0.11, "H267": 0.07, "N121": 0.05}}]}, "end": {"iao_charges": {"H267": -0.07, "H268": 0.13, "Si185": 1.83, "Ga150": 0.94, "Ga136": 0.94, "O243": -0.86}, "localised orbitals over the valence edge of GaN": [{"eV": 3.56, "spin": "both", "filling": 0.0, "largest_shares": {"Ga136": 0.22, "Ga150": 0.12, "H267": 0.09, "N121": 0.06}}]}}, "ends_in_HSE06": {"start": [{"atom": "H267", "bonds_angstrom": {"Si185": 1.494}}, {"atom": "H268", "bonds_angstrom": {"O243": 0.986}}, {"atom": "Si185", "bonds_angstrom": {"H267": 1.494, "O238": 1.567, "O228": 1.586, "O243": 1.753}, "bond_angles_degrees": [97.5, 108.6, 109.5, 111.7, 113.0, 115.1]}, {"atom": "Ga150", "bonds_angstrom": {"N134": 1.874, "N135": 1.881, "N129": 1.889}, "bond_angles_degrees": [114.6, 119.6, 120.2]}, {"atom": "Ga136", "bonds_angstrom": {"N122": 1.872, "N121": 1.888, "N129": 1.889}, "bond_angles_degrees": [115.9, 117.5, 121.6]}, {"atom": "O243", "bonds_angstrom": {"H268": 0.986, "Si185": 1.753, "Si204": 1.82}, "bond_angles_degrees": [107.6, 118.0, 133.1]}], "end": [{"atom": "H267", "bonds_angstrom": {"H268": 0.755}}, {"atom": "H268", "bonds_angstrom": {"H267": 0.755}}, {"atom": "Si185", "bonds_angstrom": {"O238": 1.543, "O228": 1.566, "O243": 1.57}, "bond_angles_degrees": [116.8, 120.8, 121.9]}, {"atom": "Ga150", "bonds_angstrom": {"N134": 1.867, "N135": 1.88, "N129": 1.893}, "bond_angles_degrees": [114.8, 119.4, 120.6]}, {"atom": "Ga136", "bonds_angstrom": {"N122": 1.868, "N121": 1.887, "N129": 1.891}, "bond_angles_degrees": [116.6, 117.3, 122.1]}, {"atom": "O243", "bonds_angstrom": {"Si185": 1.57, "Si204": 1.703}, "bond_angles_degrees": [133.5]}]}, "near_atoms_in_HSE06_angstrom": {"start": {"H268": [-0.36, -0.35, 0.91], "H267": [0.98, 0.99, -0.81], "O243": [-1.0, 0.22, 0.42], "Si185": [-0.13, 1.67, -0.08], "O235": [0.72, -0.94, 2.38], "Si204": [-2.6, -0.5, -0.07], "O228": [0.46, 2.39, 1.2], "O238": [-1.01, 2.57, -1.01], "O241": [-2.2, -1.85, -0.81], "Ga150": [-0.14, -0.02, -3.09], "Si207": [-0.7, -1.22, 3.16], "O154": [3.27, -1.0, -0.79], "O261": [-3.13, 0.66, -1.0], "O254": [-1.5, -2.33, 2.27], "O211": [-1.62, 0.1, 3.29], "N135": [1.2, -1.33, -3.2], "N129": [0.28, 1.79, -3.43], "O265": [-3.57, -0.58, 1.2], "N134": [-1.92, -0.48, -3.41], "Ga142": [3.0, -0.78, -2.57], "Si189": [0.82, 3.95, 1.6], "Ga136": [2.04, 2.36, -3.08], "N121": [3.41, 1.06, -3.19], "Ga120": [1.18, -1.3, -5.32], "Ga114": [0.25, 1.83, -5.42], "Ga119": [-1.97, -0.5, -5.38], "N122": [2.39, 4.18, -3.35], "N105": [-0.16, 0.0, -5.91], "Ga106": [3.39, 1.03, -5.29], "N91": [2.06, 2.33, -5.89], "Ga107": [2.45, 4.18, -5.36]}, "top, those over 0.1 Å from the start": {"H268": [0.0, 0.0, 0.0], "H267": [0.76, 0.57, -0.4], "O243": [-1.18, 0.24, 0.49], "Si185": [-0.39, 1.66, 0.14], "O235": [0.82, -0.92, 2.4], "Si207": [-0.65, -1.16, 3.08], "O261": [-3.27, 0.59, -1.0]}, "end, those over 0.1 Å from the start": {"H268": [1.51, 0.44, -0.36], "H267": [1.27, 1.04, -0.74], "O243": [-1.21, 0.34, 0.46], "Si185": [-0.68, 1.8, 0.27], "O235": [0.84, -0.92, 2.41], "O228": [0.35, 2.41, 1.28], "Si207": [-0.63, -1.15, 3.06], "O261": [-3.31, 0.59, -1.02], "O211": [-1.54, 0.18, 3.23]}}, "other_routes_in_r²SCAN": ["Its top lies 0.02 eV over the given one's.", "Its top lies 0.01 eV over the given one's."], "run_times": ["r²SCAN relaxation in our DFT code (266 atoms): 59 s on 16 vCPUs (AMD EPYC).", "r²SCAN single point with a search for lower states in our DFT code, 4 runs (266 to 267 atoms): 170 to 280 s each on 16 vCPUs (AMD EPYC, Intel Xeon 6975P-C).", "sketches of the reaction's routes from a model of springs: 4 s on 2 vCPUs (AMD EPYC).", "searches for saddles and their ends with a learned potential, and not DFT (267 atoms): 30 s on one shared H100.", "r²SCAN single point in our DFT code, 4 runs (267 atoms): 54 to 102 s each on 16 vCPUs (AMD EPYC, Intel Xeon).", "r²SCAN relaxation of a reaction's end in our DFT code, 8 runs (267 atoms): 86 to 150 s each on 16 vCPUs (AMD EPYC, Intel Xeon).", "r²SCAN elastic band in our DFT code, 3 runs (267 atoms): 1,102 to 5,250 s each on 16 vCPUs (Intel Xeon).", "HSE06 relaxation in our DFT code (266 atoms): 371 s on 16 vCPUs (AMD EPYC).", "HSE06 single point with a search for lower states in our DFT code (266 atoms): 41 s on one H200.", "HSE06 relaxation of a reaction's end in our DFT code, 2 runs (267 atoms): 610 to 888 s each on 16 vCPUs (AMD EPYC 9755, Intel Xeon 6975P-C).", "HSE06 elastic band in our DFT code (267 atoms): 5,205 s on 32 vCPUs (AMD EPYC 9755).", "HSE06 single point with a search for lower states in our DFT code, 3 runs (267 atoms): 1,438 to 1,679 s each on 32 vCPUs (AMD EPYC 9755).", "HISS single point with a search for lower states in our DFT code, 3 runs (267 atoms): 1,489 to 1,679 s each on 32 vCPUs (AMD EPYC 9755).", "HISS single point with a search for lower states in our DFT code (266 atoms): 93 s on one H200.", "r²SCAN displacements of hydrogen in our DFT code, 3 runs (267 atoms): 645 to 1,271 s each on 16 vCPUs (Intel Xeon)."]}